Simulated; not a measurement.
{"formula": "AgSn2(PO4)3", "space_group": "R-3c", "property": "vacancy", "of": {"defect": "O vacancy", "site": ["O", "36f", 0.0275, 0.2089, 0.1942], "charge": 0}, "method": {"name": "r²SCAN supercell, relaxed in a fixed cell", "program": "dft", "known_error": "In 25 pure metals the vacancy's energy was 0.3 eV from the measured one on average and up to 1.1 eV off, and O's in twelve oxides 0.8 eV and up to 1.9; no alloy or metallic compound was checked, and of magnetic compounds only two oxides, whose O vacancies were 0.3 and 0.9 eV too high."}, "notes": ["It is in a supercell of 108 atoms that repeats every 9.0 Å.", "In the compound the chemical potential of O is at most its element's, and wherever it is lower, the vacancy costs less by as much.", "Only the neutral defect was calculated, though in a crystal with a gap a charged one may cost less.", "An element's sites are numbered in the order in which the structure lists them.", "The values leave out spin–orbit coupling.", "The remaining notes are on the crystal's structure and ground state.", "r²SCAN puts Cu's and Ag's filled d levels too high, so such a compound's gap is typically 0.8 to 1.5 eV too narrow, and can close."], "values": {"formation_energy_with_its_atom_put_in_its_element_eV": 4.41, "the_same_with_no_atom_moved_eV": 5.06, "element_as": "O₂ molecules", "change_of_net_moment_muB": 0.0}, "structure": {"cell": {"a": 8.658, "c": 22.618}, "sites": [["Ag", "6b", 0, 0, 0], ["Sn", "12c", 0, 0, 0.147], ["P", "18e", 0.2915, 0, 0.25], ["O", "36f", 0.0232, 0.1899, 0.9114], ["O", "36f", 0.0275, 0.2089, 0.1942]], "relaxed_in": "r²SCAN", "starting_structure": "a calculated one from the Materials Cloud three-dimensional crystals database, as copied in the data set Massive Atomic Diversity"}, "ground_state": {"method": "r²SCAN", "program": "dft", "energy_above_hull_meV_per_atom": 0, "magnetic_order": "none"}, "notes_on_the_results": {"notes": ["Of the sites that DFT relaxed, the cheapest is O2.", "Relaxing moves the nearest atom, P, by 0.35 Å inwards. The distances that shorten by 0.4 Å or more, to under 3.6 Å, are 1 P–Sn from 3.44 to 2.77 Å, 1 O–Sn from 3.98 to 3.50 Å, 1 O–Sn from 4.25 to 3.54 Å, 1 O–P from 4.18 to 3.54 Å, 1 O–O from 3.71 to 3.29 Å and 1 O–O from 4.32 to 3.41 Å.", "The crystal's gap in r²SCAN is 3.06 eV, and the vacancy leaves no level deep in it, and no free electrons or holes. Its filled levels lie in the valence band or near it, so any electrons that it frees lie that low, which doesn't rule out a deep donor.", "The vacancy is set against the supercell relaxed without it, which lies 0.15 eV under the undistorted crystal. A learned potential (PET-OMat) finds the crystal itself ready to distort, as DFT does, so DFT started from the undistorted crystal. Other minima weren't looked for, and one may be lower. Also relaxed: O1, 0.16 eV higher (its largest move is O's 0.42 Å and its shortest new contact is P–Sn at 2.85 Å)."]}, "run_times": {"this_property": ["The learned potential PET-OMat, relaxations of a supercell with a vacancy (107 atoms, 2 defect positions): 3.2 min on 16 vCPUs (AMD EPYC).", "r²SCAN relaxation in a fixed cell, 3 runs (6 k-points): from 40 s (108 atoms, 7 steps) to 89 s (107 atoms, 10 steps) on 16 vCPUs, summing to 3.0 min.", "r²SCAN single point, 7 runs: from 26 s (107 atoms, 6 k-points) to 2.6 min (107 atoms, 6 k-points, spin-polarised) on 16 vCPUs, summing to 7.2 min.", "r²SCAN single point, 2 runs (36 atoms): 21 s (18 k-points) and 35 s (36 k-points) on 4 vCPUs (Intel Xeon).", "Together these used 3.6 vCPU-hours.", "Its runs, timed or not, include those on the perfect crystal, but not any shared ones behind its element's energy."]}}